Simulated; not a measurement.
{"formula": "PbTe", "space_group": "P6_3/mmc", "property": "band gap under pressure", "method": {"name": "r²SCAN+rVV10, from cells of slightly less and more volume with the shape and atoms relaxed, at 0 K", "program": "dft", "known_error": "In our tests of r²SCAN on nine mostly stiff crystals without moments, the gap's dE/d ln V was on average 1.0 eV from the measured one and its dE/dP 7 meV per GPa, though a soft crystal's error per GPa can be many times that."}, "notes": ["The remaining notes are on the crystal's structure and ground state.", "Without spin–orbit coupling, the gap in r²SCAN+rVV10 of a compound of Pb, Bi or Po can be far wider than the real one, as it is in PbTe and Bi₂Te₃.", "With spin–orbit coupling a gap in r²SCAN+rVV10 is usually too narrow, so it needn't be nearer the real one than the gap without."], "caution": "Some of these results are doubtful; see the notes after them.", "values": {"gap_slope_with_pressure_meV_per_GPa": null, "gap_slope_with_log_volume_eV": null, "least_direct_gap_slope_with_log_volume_eV": 2.1, "hydrostatic_bulk_modulus_GPa": 42.8}, "measured": ["Measured on PbTe (Fm-3m): bulk modulus 39.8 GPa.", "Measured on PbTe (6-coordinated, Fm-3m): bulk modulus 38.9 GPa.", "Measured on PbTe (cubic, Fm-3m): bulk modulus 41 GPa (polycrystal, 293 K)."], "structure": {"cell": {"a": 4.503, "c": 7.903}, "sites": [["Pb", "2a", 0, 0, 0], ["Te", "2c", "1/3", "2/3", 0.25]], "relaxed_in": "r²SCAN+rVV10", "starting_structure": "a calculated one from the Materials Project"}, "ground_state": {"method": "r²SCAN+rVV10", "program": "dft", "energy_above_hull_meV_per_atom": 44, "band_gap_eV": 0.34, "band_gap_with_spin_orbit_eV": 0.0, "magnetic_order": "none"}, "notes_on_the_results": {"notes": ["With 1% less and more volume (steps of 0.01 in ln V), and the shape and atoms relaxed, the pressure changes by +0.44 and −0.42 GPa, which is a bulk modulus of 42.8 GPa. Each 1% of volume changes a by 0.42% and c by 0.17%.", "The r²SCAN+rVV10 gap changes by −42 meV when squeezed and by +20 meV when stretched. Those make no single slope, as the bottom of the conduction bands moves to another k-point when stretched. The squeezed side alone gives a dE/d ln V of 4.16 eV and the stretched side 1.97, and neither counts as a result.", "The least direct gap changes by −21 meV when squeezed and by +21 meV when stretched, so its dE/d ln V is 2.10 eV and its dE/dP is −49.1 meV per GPa.", "Spin–orbit coupling closes the gap in r²SCAN+rVV10, so these values, which leave it out, may be far off.", "The remaining notes are on the crystal's structure and ground state.", "The crystal lies 44 meV per atom above another structure of this formula, a measured one (COD 9011358) in space group Fm-3m."]}, "run_times": {"this_property": ["r²SCAN+rVV10 relaxation in a fixed cell, 5 runs (4 atoms, 320 k-points, 1 step): 6 to 7 s each on 4 vCPUs (AMD EPYC), summing to 34 s.", "r²SCAN+rVV10 single point with band energies, 3 runs (4 atoms, 196 k-points, bands at 41 k-points): 7 s each on 4 vCPUs (AMD EPYC), summing to 21 s.", "Together these used 3.7 vCPU-minutes."]}}